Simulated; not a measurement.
{"title": "A matched pair for the selective deposition of Ru: Ru(EtCp)₂, with SiMe₂(NMe₂)₂ as the inhibitor, on Ru(0001) and on SiOCH", "precursor": "Ru(EtCp)₂ [bis(ethylcyclopentadienyl)ruthenium]", "inhibitor": "SiMe₂(NMe₂)₂ [bis(dimethylamino)dimethylsilane]", "co-reactant": "H₂ [hydrogen]", "series": ["Selective deposition: Ru(EtCp)₂ [bis(ethylcyclopentadienyl)ruthenium], after SiMe₂(NMe₂)₂ [bis(dimethylamino)dimethylsilane], on two surfaces. The first is each member in turn, and the second is methylated amorphous SiO₂ (a model of SiOCH), with 2.8 Si–CH₃ and 1.4 OH per nm²", "Selective deposition: each precursor, after SiMe₂(NMe₂)₂ [bis(dimethylamino)dimethylsilane], on two surfaces. The first is bare Ru(0001), and the second is methylated amorphous SiO₂ (a model of SiOCH), with 2.8 Si–CH₃ and 1.4 OH per nm²", "Selective deposition: Ru(EtCp)₂ [bis(ethylcyclopentadienyl)ruthenium], after each inhibitor, on two surfaces. The first is bare Ru(0001), and the second is methylated amorphous SiO₂ (a model of SiOCH), with 2.8 Si–CH₃ and 1.4 OH per nm²", "Selective deposition: Ru(EtCp)₂ [bis(ethylcyclopentadienyl)ruthenium], after SiMe₂(NMe₂)₂ [bis(dimethylamino)dimethylsilane], on two surfaces. The first is bare Ru(0001), and the second is each member in turn"], "method": "Plane-wave PAW DFT, on periodic slabs. Learned potentials quenched any glass and proposed the poses and paths, and r²SCAN+rVV10 refined the lowest, so it gives the structures, bond lengths and charges. The other functionals' energies are single points on those structures, with hybrids only where the slab has a gap. A lower pose or path may exist, and only a few sorts of first reaction were searched. On a layer those were up to three sorts at what is left of the surface, and one attack on the inhibitor.", "known_errors": "Such calculations failed our test of whether they predict a measured selectivity. A kinetic rule, which we fixed beforehand, turned their energies into a call of growth on one surface, on the other, or with no selectivity. It was right for 22 of 50 published cases (44%), where always saying “no selectivity” is right for 25. Of the 25 selective cases it got 6 and had 3 backwards, and it called 9 of the other 25 selective. Where all the functionals agreed it was right for 19 of 38. On 24 further cases it got 11, as does that same guess. This tests the slabs, the energies and that rule together, and says nothing of any one energy's accuracy. The simpler comparisons of rates that are given here weren't tested themselves, and neither they nor the methods' agreement should be read as a forecast of whether or where a film grows. Each surface is one small, ideal patch, which is taken to stay as it is. A rate is that of the most reactive site that was found, however scarce, so a face with few such sites can seem as reactive as one with many. Steps, grain boundaries, dirt, later reactions, the precursor's decomposition in the gas and the growth of nuclei are left out, so a ratio of first steps' rates isn't a film's selectivity. This method's transition states missed our check against measurements: r²SCAN+rVV10 put 18 of 19, mostly of small molecules on silicon and metals, lower against the gas than experiments do, and was off by 0.38 eV on average (76% of their mean size, or 3.7 decades in a rate at 250 °C), and rev-vdW-DF2 by 0.30 eV (59%). A second check judged r²SCAN+rVV10's mean errors by pass marks that we fixed beforehand. Its measurements are mostly of small molecules, and its desorptions mostly of weakly bound ones, near 200 K. The 55 free-energy barriers to desorption from metals were 22% off, mostly too high, which passes, but is no better than guessing one value for all (rev-vdW-DF2 was 30% off, mostly too low, and misses). Without Au and Ag r²SCAN+rVV10's error is 32%, which would miss. The 31 on bare oxides and graphite were 18% off, which passes (rev-vdW-DF2 was 29% off, and misses). The 20 prefactors of desorption were 1.5 decades off, mostly too high, which only just passes, but is no better than guessing one value for all. The 16 free-energy barriers to a first reaction on metals were 26% off, mostly too low, which misses (rev-vdW-DF2 was 26% off, mostly too low, and misses). The 14 free-energy barriers to a layer's decomposition on metals were 51% off, mostly too high, which misses, and is no better than guessing one value for all (rev-vdW-DF2 was 50% off, and misses). The worst was four times too high, in a perfect layer that left its fragments no free site, and 3 more layers gave no value. The 10 chances that a precursor reacts at a collision were 4.2 decades off, too high in 8, which misses, and is no better than guessing one value for all (rev-vdW-DF2 was 4.0 decades off, too high in 8, and misses). About half of those references are our estimates from the dose that saturates a face, whereas the calculation is for its best site. The 12 chances that H₂ or CH₄ reacts at a collision with a metal were 1.6 decades off, too high in 12, which passes (rev-vdW-DF2 was 1.0 decades off, too high in 10, and passes). The 43 full layers' densities were 27% off, which misses. On metals the outcome was right for 42 of 43 molecules that react on heating, and 18 of 27 that leave whole, which misses. Another 5 of its slowest cases hadn't ended. No rate was checked for a precursor of Mo, Ru or Hf, on a native oxide, or for any precursor on a layer. The SiOCH slab may not be in its lowest form. ", "definitions": "Energies are electronic ones, in eV, with no zero-point term. A binding energy, a top and a reaction energy count from the surface and the molecule apart, and are negative where they lie lower. A reaction's top is its highest saddle, or what stands in for one, and its products may lie higher still. Its barrier is that top above the whole molecule's bound state, as it's given. No barrier was searched between that state and the gas or a path's start, so the desorption barrier is taken as the binding's size. A reaction's values are those of the site where its path was followed, and its product may lie lower at another. A table of the fastest reaction's rates takes each method's own fastest at each temperature. But on a layer each reaction's way in from the gas was followed too, and gives the top where it's the harder step. A layer's loss counts from the intact layer, with any co-reactant apart. It's that of one of the better-held molecules, so a weaker one may go sooner, and the last ones later. A method that has no value for it is given r²SCAN+rVV10's in the fates. Those and the uptakes are a freshly dosed layer's, before any co-reactant. A star marks what is bound to the surface, and ·H a molecule or ligand that has taken up a hydrogen.", "rates": {"about": "Rates are by transition-state theory, from each named method's energies on r²SCAN+rVV10's structures, with a value for each temperature. The spread is the range of the methods' logarithms. rev-vdW-DF2 and optB88-vdW are close kin, so their agreement shows little. Gases are ideal, with their translation, rigid rotation, symmetry number and spin. Calculated vibrations are r²SCAN+rVV10's harmonic ones, of the whole molecule and of the surface's light atoms that it engages. A small imaginary one counts as real, and any under 50 cm⁻¹ is raised to that. Estimated vibrations come from a rule of ours, which turns a gas's rigid motions into soft vibrations and is fitted to calculated ones, so their prefactors are only typical ones. On 919 calculated states, most of them outside that fit, it misses the free energy's thermal part by 12% on average (about 13-fold in a rate at 280 °C), and by far more with bulky ligands, so it's shifted to match a like calculated state where there is one. For a bulky precursor that is bonded or reacting on an insulator's layer, that shift instead comes from fits of ours to how tightly its structure is held, made on about 4,000 calculated states. With each face left out in turn, they miss those states' thermal part by 5% on average (about threefold in a rate at 250 °C). They're less sure in the most crowded states, and at a top that is no saddle. On a conductor's layer the same fits are used, and are less sure, since they were made on insulators. They're corrected there by half of their mean miss on the clean face, for that precursor or else for others. Every site is taken to cover 0.2 nm², to match the calculated one, to ignore its neighbours and to trap each molecule that strikes it while it's empty. Desorption follows from that by detailed balance. “At once” marks a constant over kT/h, about 10¹³ s⁻¹, where this theory fails and no spread is given. A reaction's rate is how fast an unreacted site is converted for good, if that were its only reaction. A product can fall back until its by-product leaves, or until a further step uses it up, which is assumed to take a second. Only the time that a site spends unreacted is counted, so a rate can exceed that step's. A layer's group that leaves as a molecule counts as lost only once it's in the gas. An H atom that splits off an arriving molecule on a metal is assumed not to return. The rate includes the wait for a molecule, so it can't exceed the collisions, and methods that all reach that limit may still differ on the barrier. Tunnelling, other conformers and a weakly bound molecule's free gliding are left out, so the spread isn't the whole error. These are single steps on an ideal face, and not rates of growth.", "celsius": [150, 250, 350], "pressures_Pa": {"precursor": 10, "inhibitor": 100, "co-reactant": 100}}, "surfaces": {"Ru(0001)": {"is": "bare Ru(0001)", "work_function_eV": {"r²SCAN+rVV10": 5.15}}, "SiOCH": {"is": "methylated amorphous SiO₂ (a model of SiOCH), with 2.8 Si–CH₃ and 1.4 OH per nm²", "note": "This is one patch of 1.5 nm² of one glass, whose sites differ from each other and from other patches'. It has strained small rings, and hollows about 5 Å deep. Its methyls are all on top, where a real low-k film also has them inside, and often pores.", "slab's_band_edges_from_the_vacuum_eV": {"r²SCAN+rVV10": {"highest_filled": -7.73, "lowest_empty": -1.43}, "HSE06-D3(BJ)": {"highest_filled": -8.57, "lowest_empty": -1.24}}}}, "precursor_on_the_clean_surfaces": {"Ru(0001)": {"cell": "1.01 nm², 64 atoms before the gas, 3×3 k-points and 510 eV", "doubts": ["Some of these results are doubtful; see the notes after them."], "whole_molecule": {"held_by": "3 bonds between its Ru and the face's Ru and 5 bonds between its C and the face's Ru", "shortest_distances_Å": {"its Ru to the face's Ru": 2.56, "its C to the face's Ru": 2.14}, "its_most_stretched_bond": "Ru–C, by 114%", "bader_charge_of_the_bound_molecule_e": -0.38, "binding_energy_eV": {"r²SCAN+rVV10": -3.15, "rev-vdW-DF2": -2.7, "optB88-vdW": -2.62, "spread": "0.53 eV (17%)"}, "vibrations": "calculated", "desorption": {"log10_prefactor_per_second_at_250_C": 18.1, "log10_rate_constant_per_second": {"r²SCAN+rVV10": [-20.3, -13.0, -8.0], "rev-vdW-DF2": [-15.0, -8.6, -4.3], "optB88-vdW": [-14.0, -7.9, -3.7], "spread": [6.3, 5.1, 4.3]}}}, "fastest_reaction_by_r²SCAN+rVV10_at_250_C": {"equation": "Ru(EtCp)₂ → C₁₄H₁₇Ru* + H*, by C–H scission", "doubts": ["Its top is the highest structure on the lowest way through all that DFT's search calculated, and may be no true saddle.", "Some of these results are doubtful; see the notes after them."], "sort": "scission of one of its C–H bonds", "lengths_at_its_top_Å": {"C–H, parting": 1.44}, "bader_charge_of_the_gas's_atoms_at_its_end_e": -0.59, "barrier_eV": {"r²SCAN+rVV10": 0.21, "rev-vdW-DF2": 0.18, "optB88-vdW": 0.22, "spread": "0.04 eV (19%)"}, "reaction_energy_eV": {"r²SCAN+rVV10": -3.94, "rev-vdW-DF2": -3.44, "optB88-vdW": -3.31, "spread": "0.63 eV (16%)"}, "vibrations": "calculated", "log10_prefactor_per_second_at_250_C": 13.0, "notes_on_the_results": {"doubts": ["An approximate top stands in for its transition state, so its rate is rough.", "On its path the molecule comes near its periodic image, so the values include that contact."]}}, "log10_rate_of_the_fastest_reaction_per_site_per_second": {"r²SCAN+rVV10": [4.2, 4.1, 4.1], "rev-vdW-DF2": [4.2, 4.1, 4.1], "optB88-vdW": [4.2, 4.1, 4.1], "spread": [0.0, 0.0, 0.0]}, "other_reactions": [{"equation": "Ru(EtCp)₂ → Ru(EtCp)* + EtCp*", "no_result": "DFT followed it, but its top, its product or its rate was unsound, so its values are left out. As calculated it wasn't clearly faster than those that are given, though it might be."}], "notes_on_the_results": {"doubts": ["The bound molecule comes within 2.3 Å of its periodic image, so its energy includes that contact.", "The bound molecule has a bond far longer than in the gas (Ru–C, by 114%), so it's only loosely called whole. Its binding, and the barriers that count from it, are those of a molecule that has already opened or partly come apart."]}}, "SiOCH": {"cell": "1.45 nm², 109 atoms before the gas, 1×1 k-points and 540 eV", "whole_molecule": {"held_by": "no bond or hydrogen bond, going by distances", "shortest_distances_Å": {"its C to the face's H": 2.1}, "bader_charge_of_the_bound_molecule_e": 0.03, "binding_energy_eV": {"r²SCAN+rVV10": -0.84, "rev-vdW-DF2": -0.77, "optB88-vdW": -1.1, "HSE06-D3(BJ)": -0.97, "ωB97M-V": -0.9, "spread": "0.33 eV (39%)"}, "vibrations": "calculated", "desorption": {"log10_prefactor_per_second_at_250_C": 17.3, "log10_rate_constant_per_second": {"r²SCAN+rVV10": [8.6, 10.3, 11.4], "rev-vdW-DF2": [9.3, 10.9, 11.9], "optB88-vdW": [5.5, 7.8, 9.3], "HSE06-D3(BJ)": [7.0, 9.0, 10.3], "ωB97M-V": [7.8, 9.6, 10.8], "spread": [3.8, 3.1, 2.6]}}}, "fastest_reaction_by_r²SCAN+rVV10_at_250_C": {"equation": "O–H* + Ru(EtCp)₂ → O–Ru(EtCp)* + EtCpH", "doubts": ["Some of these results are doubtful; see the notes after them."], "sort": "exchange of its EtCp with the face's O–H", "lengths_at_its_top_Å": {"O–H, parting": 1.24, "H–C, forming": 1.35, "Ru–O, forming": 2.17}, "barrier_eV": {"r²SCAN+rVV10": 2.02, "rev-vdW-DF2": 1.98, "optB88-vdW": 1.91, "HSE06-D3(BJ)": 2.21, "ωB97M-V": 2.35, "spread": "0.44 eV (22%)"}, "reaction_energy_with_the_by_product_in_the_gas_eV": {"r²SCAN+rVV10": 1.98, "rev-vdW-DF2": 1.89, "optB88-vdW": 1.57, "HSE06-D3(BJ)": 1.96, "ωB97M-V": 2.02, "spread": "0.45 eV (23%)"}, "desorption_barrier_of_the_by_product_eV": {"r²SCAN+rVV10": 1.73, "rev-vdW-DF2": 1.62, "optB88-vdW": 1.71, "HSE06-D3(BJ)": 1.57, "ωB97M-V": 1.57, "spread": "0.16 eV (9%)"}, "vibrations": "calculated", "log10_prefactor_per_second_at_250_C": 12.2, "notes_on_the_results": {"doubts": ["A stretch of its way has no located saddle, and a higher one may lie there."]}}, "log10_rate_of_the_fastest_reaction_per_site_per_second": {"r²SCAN+rVV10": [-18.6, -14.5, -11.5], "rev-vdW-DF2": [-17.8, -13.6, -10.9], "optB88-vdW": [-13.9, -10.6, -8.3], "HSE06-D3(BJ)": [-18.7, -14.3, -11.4], "ωB97M-V": [-19.5, -15.1, -12.5], "spread": [5.6, 4.5, 4.2]}}}, "inhibitor_on_the_clean_surfaces": {"Ru(0001)": {"cell": "1.01 nm², 64 atoms before the gas, 3×3 k-points and 510 eV", "whole_molecule": {"held_by": "2 bonds between its N and the face's Ru", "shortest_distances_Å": {"its N to the face's Ru": 2.3}, "its_most_stretched_bond": "Si–N, by 4%", "bader_charge_of_the_bound_molecule_e": 0.05, "binding_energy_eV": {"r²SCAN+rVV10": -2.08, "rev-vdW-DF2": -1.63, "optB88-vdW": -1.66, "spread": "0.45 eV (22%)"}, "vibrations": "calculated", "desorption": {"log10_prefactor_per_second_at_250_C": 20.5, "log10_rate_constant_per_second": {"r²SCAN+rVV10": [-3.6, 1.0, 4.1], "rev-vdW-DF2": [1.7, 5.3, 7.8], "optB88-vdW": [1.4, 5.0, 7.5], "spread": [5.3, 4.3, 3.7]}}}, "fastest_reaction_by_r²SCAN+rVV10_at_250_C": {"equation": "SiMe₂(NMe₂)₂ → C₆H₁₇N₂Si* + H*, by C–H scission", "doubts": ["Some of these results are doubtful; see the notes after them."], "sort": "scission of one of its C–H bonds", "lengths_at_its_top_Å": {"C–H, parting": 1.42}, "bader_charge_of_the_gas's_atoms_at_its_end_e": -0.55, "barrier_eV": {"r²SCAN+rVV10": 0.23, "rev-vdW-DF2": 0.26, "optB88-vdW": 0.39, "spread": "0.16 eV (70%)"}, "top_eV": {"r²SCAN+rVV10": -1.84, "rev-vdW-DF2": -1.37, "optB88-vdW": -1.27, "spread": "0.57 eV (31%)"}, "reaction_energy_eV": {"r²SCAN+rVV10": -2.75, "rev-vdW-DF2": -2.23, "optB88-vdW": -2.15, "spread": "0.60 eV (22%)"}, "vibrations": "calculated", "log10_prefactor_per_second_at_250_C": 12.3, "notes_on_the_results": {"doubts": ["Its reaction energy is that of a lower form of the product, to which no way was calculated."]}}, "log10_rate_of_the_fastest_reaction_per_site_per_second": {"r²SCAN+rVV10": [5.3, 5.3, 5.2], "rev-vdW-DF2": [5.3, 5.3, 5.2], "optB88-vdW": [5.3, 5.3, 5.2], "spread": [0.0, 0.0, 0.0]}, "other_reactions": [{"equation": "SiMe₂(NMe₂)₂ → SiMe₂(NMe₂)* + NMe₂*", "r²SCAN+rVV10": {"reaction_energy_eV": -2.41}, "notes_on_the_results": {"doubts": ["At 250 °C its product mostly falls back."]}}]}, "SiOCH": {"cell": "1.45 nm², 109 atoms before the gas, 1×1 k-points and 540 eV", "whole_molecule": {"held_by": "1 hydrogen bond between its N and the face's H", "shortest_distances_Å": {"its N to the face's H": 1.6}, "bader_charge_of_the_bound_molecule_e": 0.1, "binding_energy_eV": {"r²SCAN+rVV10": -0.92, "rev-vdW-DF2": -0.86, "optB88-vdW": -1.1, "HSE06-D3(BJ)": -0.95, "ωB97M-V": -0.9, "spread": "0.24 eV (26%)"}, "vibrations": "calculated", "desorption": {"log10_prefactor_per_second_at_250_C": 18.3, "log10_rate_constant_per_second": {"r²SCAN+rVV10": [8.5, 10.4, 11.6], "rev-vdW-DF2": [9.1, 10.8, 12.0], "optB88-vdW": [6.3, 8.6, 10.1], "HSE06-D3(BJ)": [8.0, 10.0, 11.3], "ωB97M-V": [8.6, 10.5, 11.7], "spread": [2.8, 2.2, 1.9]}}}, "fastest_reaction_by_r²SCAN+rVV10_at_250_C": {"equation": "O–H* + SiMe₂(NMe₂)₂ → O–SiMe₂(NMe₂)* + HNMe₂", "sort": "exchange of its NMe₂ with the face's O–H", "lengths_at_its_top_Å": {"O–H, parting": 1.72, "Si–O, forming": 2.26}, "barrier_eV": {"r²SCAN+rVV10": 0.56, "rev-vdW-DF2": 0.56, "optB88-vdW": 0.52, "HSE06-D3(BJ)": 0.6, "ωB97M-V": 0.48, "spread": "0.12 eV (21%)"}, "top_eV": {"r²SCAN+rVV10": -0.36, "rev-vdW-DF2": -0.31, "optB88-vdW": -0.58, "HSE06-D3(BJ)": -0.35, "ωB97M-V": -0.42, "spread": "0.27 eV (75%)"}, "reaction_energy_with_the_by_product_in_the_gas_eV": {"r²SCAN+rVV10": -1.1, "rev-vdW-DF2": -1.01, "optB88-vdW": -1.2, "HSE06-D3(BJ)": -1.18, "ωB97M-V": -1.14, "spread": "0.19 eV (17%)"}, "desorption_barrier_of_the_by_product_eV": {"r²SCAN+rVV10": 0.42, "rev-vdW-DF2": 0.39, "optB88-vdW": 0.57, "HSE06-D3(BJ)": 0.47, "ωB97M-V": 0.46, "spread": "0.18 eV (43%)"}, "vibrations": "calculated", "log10_prefactor_per_second_at_250_C": 11.1}, "log10_rate_of_the_fastest_reaction_per_site_per_second": {"r²SCAN+rVV10": [0.3, -0.2, -0.5], "rev-vdW-DF2": [-0.3, -0.6, -0.9], "optB88-vdW": [2.9, 2.0, 1.3], "HSE06-D3(BJ)": [0.3, -0.2, -0.5], "ωB97M-V": [1.1, 0.5, 0.1], "spread": [3.2, 2.6, 2.2]}}}, "inhibitor_layers": {"Ru(0001)": {"form": "a layer of SiC₆H₁₇N₂ from SiMe₂(NMe₂)₂, held by C–Ru and N–Ru bonds (SiMe₂(NMe₂)₂ → SiC₆H₁₇N₂* + ½ H₂)", "molecules_in_the_cell": 3, "molecules_per_nm2": 1.9, "height_Å": 5.5, "bonds_to_the_face": {"C–Ru": {"for_each_molecule": 1.7, "mean_Å": 2.22}, "N–Ru": {"for_each_molecule": 1.3, "mean_Å": 2.29}}, "share_of_the_face_hidden_from_above": 0.93, "widest_opening_from_above_Å": 1.3, "widest_opening_with_one_missing_Å": 5.4, "energy_of_adding_the_first_eV": {"r²SCAN+rVV10": -2.2, "rev-vdW-DF2": -1.79, "optB88-vdW": -1.77, "spread": "0.43 eV (20%)"}, "loss_by_heat": {"equation": "C₆H₁₇N₂Si* → CH₂* + C₅H₁₅N₂Si*", "doubts": ["Only the scission of one of each molecule's Si–C bonds was searched. Its other bonds may part far sooner.", "Some of these results are doubtful; see the notes after them."], "top_eV": {"r²SCAN+rVV10": 0.22, "rev-vdW-DF2": 0.22, "optB88-vdW": 0.38, "spread": "0.16 eV (73%)"}, "reaction_energy_eV": {"r²SCAN+rVV10": -0.59, "rev-vdW-DF2": -0.53, "optB88-vdW": -0.32, "spread": "0.27 eV (46%)"}, "vibrations": "calculated and estimated", "log10_rate_of_crossing_its_top_per_molecule_per_second": {"r²SCAN+rVV10": [10.8, 11.1, 11.4], "rev-vdW-DF2": [10.8, 11.2, 11.4], "optB88-vdW": [8.9, 9.6, 10.1], "spread": [1.9, 1.6, 1.3]}, "notes_on_the_results": {"doubts": ["By r²SCAN+rVV10 at 250 °C its product mostly falls back, so its rate of crossing is an upper limit on its decomposing by this path.", "In C₆H₁₇N₂Si* → CH₂* + C₅H₁₅N₂Si* nothing was followed to the gas. Its products were reached by no joined path, and may still lie far above their lowest places. So the molecule may decompose nearly as fast as it crosses that top.", "Its reaction energy is that of a lower form of the product, to which no way was calculated."]}}, "loss_by_H₂": {"equation": "C₆H₁₇N₂Si* + H₂ → SiMe₂(NMe₂)₂ + H*", "doubts": ["Some of these results are doubtful; see the notes after them."], "top_eV": {"r²SCAN+rVV10": 0.23, "rev-vdW-DF2": 0.31, "optB88-vdW": 0.35, "spread": "0.12 eV (52%)"}, "reaction_energy_with_the_by_product_in_the_gas_eV": {"r²SCAN+rVV10": 0.63, "rev-vdW-DF2": 0.38, "optB88-vdW": 0.56, "spread": "0.25 eV (40%)"}, "vibrations": "calculated", "log10_rate_per_molecule_per_second": {"r²SCAN+rVV10": [0.7, 1.6, 2.1], "rev-vdW-DF2": [0.1, 0.9, 1.4], "optB88-vdW": [-0.5, 0.5, 1.1], "spread": [1.2, 1.1, 1.0]}, "notes_on_the_results": {"doubts": ["The layer is crowded, in that its weakest molecule gains 1.4 eV less than a lone one in r²SCAN+rVV10. Any one molecule's loss can relieve that, so a fast loss may only thin the layer."]}}}, "SiOCH": {"form": "a layer of SiC₄H₁₂N from SiMe₂(NMe₂)₂, held by Si–O bonds, in place of some of the face's H (SiMe₂(NMe₂)₂ + H* → SiC₄H₁₂N* + C₂H₇N)", "doubts": ["Some of these results are doubtful; see the notes after them."], "molecules_in_the_cell": 1, "molecules_per_nm2": 0.7, "height_Å": 3.2, "bonds_to_the_face": {"Si–O": {"for_each_molecule": 1.0, "mean_Å": 1.64}}, "share_of_the_face_hidden_from_above": 0.26, "widest_opening_from_above_Å": 9.1, "face's_protons_left_in_the_cell": {"O–H": 1}, "energy_of_adding_the_first_eV": {"r²SCAN+rVV10": -1.12, "optB88-vdW": -1.25, "HSE06-D3(BJ)": -1.21, "ωB97M-V": -1.17}, "loss_by_H₂": {"equation": "C₄H₁₂NSi* + H₂ → C₄H₁₃NSi + H*", "top_eV": {"r²SCAN+rVV10": 2.5, "rev-vdW-DF2": 2.39, "optB88-vdW": 2.48, "HSE06-D3(BJ)": 2.52, "ωB97M-V": 2.64, "spread": "0.25 eV (10%)"}, "reaction_energy_with_the_by_product_in_the_gas_eV": {"r²SCAN+rVV10": 1.63, "rev-vdW-DF2": 1.53, "optB88-vdW": 1.8, "HSE06-D3(BJ)": 1.63, "ωB97M-V": 1.66, "spread": "0.27 eV (17%)"}, "vibrations": "calculated", "log10_rate_per_molecule_per_second": {"r²SCAN+rVV10": [-27.3, -21.5, -17.5], "rev-vdW-DF2": [-25.9, -20.4, -16.6], "optB88-vdW": [-27.0, -21.2, -17.3], "HSE06-D3(BJ)": [-27.5, -21.6, -17.6], "ωB97M-V": [-28.9, -22.8, -18.6], "spread": [3.0, 2.4, 2.0]}}, "notes_on_the_results": {"doubts": ["The layer that we call full hides 26% of the face, not counting the face's own groups, and has an opening 9.1 Å wide. One more molecule can be added, and only our criterion on its energy stops the layer there."]}}}, "precursor_on_a_full_layer": {"Ru(0001)": {"note": "These take the layer as given, though r²SCAN+rVV10 doesn't show it to stay at 150 or 250 or 350 °C.", "cell": "1.57 nm², with 178 atoms in the slab and its layer, 2×2 k-points and a cutoff of 510 eV", "not_searched": ["The clean face's reaction Ru(EtCp)₂ → Ru(EtCp)* + EtCp* wasn't searched here."], "whole_molecule": {"held_by": "no bond or hydrogen bond, going by distances", "shortest_distances_Å": {"its H to an inhibitor's N": 2.49}, "height_of_its_Ru_above_the_undisturbed_layer's_highest_heavy_atom_Å": 1.5, "bader_charge_of_the_bound_molecule_e": 0.01, "binding_energy_eV": {"r²SCAN+rVV10": -0.79, "rev-vdW-DF2": -0.65, "optB88-vdW": -0.9, "spread": "0.25 eV (32%)"}, "vibrations": "estimated", "desorption": {"log10_prefactor_per_second_at_250_C": 18.2, "log10_rate_constant_per_second": {"r²SCAN+rVV10": [10.2, 11.7, 12.8], "rev-vdW-DF2": [11.9, "at once", "at once"], "optB88-vdW": [8.8, 10.6, 11.8], "spread": [3.1, null, null]}}}, "fastest_reaction_by_r²SCAN+rVV10_at_250_C": {"equation": "Ru(EtCp)₂ → C₁₄H₁₇Ru* + H*, by C–H scission", "doubts": ["Some of these results are doubtful; see the notes after them."], "sort": "scission of one of its C–H bonds", "lengths_at_its_top_Å": {"C–H, parting": 1.52}, "barrier_eV": {"r²SCAN+rVV10": 1.01, "rev-vdW-DF2": 1.02, "optB88-vdW": 1.06, "spread": "0.05 eV (5%)"}, "reaction_energy_eV": {"r²SCAN+rVV10": -0.4, "rev-vdW-DF2": -0.16, "optB88-vdW": -0.4, "spread": "0.24 eV (60%)"}, "vibrations": "estimated", "log10_prefactor_per_second_at_250_C": 12.9, "notes_on_the_results": {"doubts": ["By r²SCAN+rVV10 at 250 °C its H could return within a second, so its rate holds only if that H is carried off.", "Its saddle wasn't followed down to the reactants and the products.", "The search moved inhibitors by up to 1.6 Å across the face, and the energies include that. No barrier to those moves was calculated, so the layer may block more than this shows."]}}, "log10_rate_of_the_fastest_reaction_per_site_per_second": {"r²SCAN+rVV10": [-2.8, -2.5, -2.3], "rev-vdW-DF2": [-4.7, -4.1, -3.6], "optB88-vdW": [-2.1, -2.0, -1.9], "spread": [2.6, 2.1, 1.7]}}, "SiOCH": {"cell": "1.45 nm², with 126 atoms in the slab and its layer, 1×1 k-points and a cutoff of 540 eV", "whole_molecule": {"held_by": "no bond or hydrogen bond, going by distances", "shortest_distances_Å": {"its H to the face's O": 2.52}, "height_of_its_Ru_above_the_undisturbed_layer's_highest_heavy_atom_Å": 0.2, "bader_charge_of_the_bound_molecule_e": 0.01, "binding_energy_eV": {"r²SCAN+rVV10": -0.76, "rev-vdW-DF2": -0.7, "optB88-vdW": -1.03, "HSE06-D3(BJ)": -0.87, "ωB97M-V": -0.88, "spread": "0.33 eV (43%)"}, "vibrations": "estimated", "desorption": {"log10_prefactor_per_second_at_250_C": 18.2, "log10_rate_constant_per_second": {"r²SCAN+rVV10": [10.5, 12.0, 13.0], "rev-vdW-DF2": [11.2, 12.6, "at once"], "optB88-vdW": [7.3, 9.4, 10.8], "HSE06-D3(BJ)": [9.2, 11.0, 12.1], "ωB97M-V": [9.1, 10.9, 12.0], "spread": [3.9, 3.2, null]}}}, "fastest_reaction_by_r²SCAN+rVV10_at_250_C": {"equation": "O–H* + Ru(EtCp)₂ → O–Ru(EtCp)* + EtCpH", "doubts": ["Some of these results are doubtful; see the notes after them."], "sort": "exchange of its EtCp with the face's O–H", "lengths_at_its_top_Å": {"O–H, parting": 1.25, "H–C, forming": 1.35, "Ru–O, forming": 2.15}, "barrier_eV": {"r²SCAN+rVV10": 2.47, "rev-vdW-DF2": 2.41, "optB88-vdW": 2.28, "HSE06-D3(BJ)": 2.67, "ωB97M-V": 2.81, "spread": "0.53 eV (21%)"}, "reaction_energy_with_the_by_product_in_the_gas_eV": {"r²SCAN+rVV10": 2.4, "rev-vdW-DF2": 2.39, "optB88-vdW": 2.01, "HSE06-D3(BJ)": 2.4, "ωB97M-V": 2.39, "spread": "0.39 eV (16%)"}, "desorption_barrier_of_the_by_product_eV": {"r²SCAN+rVV10": 1.46, "rev-vdW-DF2": 1.44, "optB88-vdW": 1.54, "HSE06-D3(BJ)": 1.3, "ωB97M-V": 1.3, "spread": "0.24 eV (16%)"}, "vibrations": "estimated", "log10_prefactor_per_second_at_250_C": 13.1, "notes_on_the_results": {"doubts": ["Its saddle wasn't followed down to the reactants and the products."]}}, "log10_rate_of_the_fastest_reaction_per_site_per_second": {"r²SCAN+rVV10": [-23.9, -18.6, -15.1], "rev-vdW-DF2": [-23.9, -18.5, -15.1], "optB88-vdW": [-19.3, -14.8, -11.8], "HSE06-D3(BJ)": [-23.9, -18.7, -15.6], "ωB97M-V": [-24.1, -19.5, -16.5], "spread": [4.8, 4.7, 4.7]}}}, "precursor_on_a_layer_with_one_molecule_missing": {"Ru(0001)": {"note": "These take the layer as given, though r²SCAN+rVV10 doesn't show it to stay at 150 or 250 or 350 °C.", "cell": "1.57 nm², with 152 atoms in the slab and its layer, 2×2 k-points and a cutoff of 510 eV", "not_searched": ["No further reaction was searched, since in the learned potential the precursor reacts freely with the face itself."], "whole_molecule": {"held_by": "no bond or hydrogen bond, going by distances", "shortest_distances_Å": {"its H to the face's Ru": 2.92}, "height_of_its_Ru_above_the_undisturbed_layer's_highest_heavy_atom_Å": 0.3, "bader_charge_of_the_bound_molecule_e": -0.09, "binding_energy_eV": {"r²SCAN+rVV10": -1.18, "rev-vdW-DF2": -1.0, "optB88-vdW": -1.32, "spread": "0.32 eV (27%)"}, "vibrations": "estimated", "desorption": {"log10_prefactor_per_second_at_250_C": 18.2, "log10_rate_constant_per_second": {"r²SCAN+rVV10": [5.5, 8.0, 9.6], "rev-vdW-DF2": [7.6, 9.7, 11.0], "optB88-vdW": [3.8, 6.6, 8.5], "spread": [3.8, 3.1, 2.5]}}}, "fastest_reaction_by_r²SCAN+rVV10_at_250_C": {"equation": "Ru(EtCp)₂ → C₁₄H₁₇Ru* + H*, by C–H scission", "doubts": ["Some of these results are doubtful; see the notes after them."], "sort": "scission of one of its C–H bonds", "lengths_at_its_top_Å": {"C–H, parting": 1.43}, "reaction_energy_eV": {"rev-vdW-DF2": -0.75, "optB88-vdW": -1.08}, "vibrations": "estimated", "log10_prefactor_per_second_at_250_C": 13.2, "notes_on_the_results": {"doubts": ["By r²SCAN+rVV10 at 250 °C its H could return within a second, so its rate holds only if that H is carried off.", "Its saddle wasn't followed down to the reactants and the products."]}}, "log10_rate_of_the_fastest_reaction_per_site_per_second": {"r²SCAN+rVV10": [4.2, 4.1, 4.0], "rev-vdW-DF2": [4.0, 3.2, 2.6], "optB88-vdW": [4.2, 4.1, 4.0], "spread": [0.2, 0.9, 1.4]}}, "SiOCH": "The cell holds one molecule, so this is the clean surface."}, "comparison": {"about": "These are calculated steps on ideal slabs, and no forecast of whether or where a film grows, even where the methods agree. A rule that we built on such steps called 22 of 50 published cases of selective deposition rightly (44%), where always saying “no selectivity” gets 25. What follows comes from the same states as the rates above. The precursor's uptake is how often an empty site gains it for at least a second. Where the bound molecule stays that long, every collision is assumed to count, less any that a calculated saddle before that state turns back. Otherwise it's the collisions times the chance of its likeliest reaction that leaves its central atom there. It has a range where a product can fall back or carry that atom off, or where the whole molecule, if it ignored its neighbours, would fill most sites but leaves within a second, as the further step that uses that state up takes a second or no time. Where r²SCAN+rVV10 has a by-product leave within that second, its calculated exit is the further step, and gives no range. By our own criterion the inhibitor stays where a lone molecule takes the layer's form within 100 s at 100 Pa, and then can't return to the gas within a second. A form that loses an H to a metal, or an acidic one to a bare metallic nitride's N or a metal's adsorbed O (whose hop to the metal is assumed), stays instead unless it's over 0.2 eV uphill in free energy, with that H adsorbed or gone as H₂ at 0.1 Pa, and always where we lack the H's energy. The layer is then taken to be complete, unless heat removes one of its molecules, or takes one over the top of a scission on a metal (other than a β hydrogen's), within a second, which may only thin it, and the precursor then has no rate. Nor has it where a form that wouldn't last crosses such a top, or loses one of two fragments other than H, sooner than it returns to the gas. Otherwise, where no form stays the surface is taken to be clean, though a few molecules may still break there, and where only another form does, whose layer wasn't calculated, the precursor has no rate. A layer is full by our own cut-off on what a further molecule gains, and a missing molecule's site is as it was before the inhibitor came. Further bonds, cross-links and reactions of a molecule's leftover ligands are left out, and only a few sorts of loss were searched. A form that has given off a by-product is assumed not to return, though on a hydroxylated oxide it might, by taking a neighbouring OH's proton.", "the_inhibitor's_fate": {"Ru(0001)": {"note": "These leave out a possible way of decomposing, which wasn't searched.", "r²SCAN+rVV10": ["thins or decomposes", "thins or decomposes", "thins or decomposes"], "rev-vdW-DF2": ["thins or decomposes", "thins or decomposes", "thins or decomposes"], "optB88-vdW": ["thins or decomposes", "thins or decomposes", "thins or decomposes"]}, "SiOCH": {"note": "These leave out its decomposition, which has no calculated rate.", "r²SCAN+rVV10": ["stays", "stays", "stays"], "rev-vdW-DF2": ["stays", "stays", "stays"], "optB88-vdW": ["stays", "stays", "stays"], "HSE06-D3(BJ)": ["stays", "stays", "stays"], "ωB97M-V": ["stays", "stays", "stays"]}}, "log10_of_the_precursor's_uptake_on_Ru(0001)_over_that_on_SiOCH": {"without the inhibitor": {"r²SCAN+rVV10": ["18.8 to 22.8", 18.6, 15.6], "rev-vdW-DF2": ["19.1 to 22.0", 17.8, 15.0], "optB88-vdW": ["14.4 to 18.1", 14.7, 12.4], "spread": [4.7, 3.9, 3.2]}}, "at_250_C": {"the inhibitor": "By r²SCAN+rVV10, on Ru(0001) the inhibitor thins or decomposes, and on SiOCH it stays. On Ru(0001) heat breaks up a better-held molecule of the layer in very roughly 10^-11 s (C₆H₁₇N₂Si* → CH₂* + C₅H₁₅N₂Si*, -0.6 eV), though its fragments may rejoin. What that leaves can differ from the calculated gap. On Ru(0001) H₂ removes a better-held molecule of the layer in about 10^-2 s (C₆H₁₇N₂Si* + H₂ → SiMe₂(NMe₂)₂ + H*, +0.6 eV), which may only thin it, as it's crowded. What that leaves can differ from the calculated gap. On SiOCH one more molecule would still lower the free energy, by about 0.5 eV, so a real layer may be denser, and may block better. On SiOCH the layer that we call full hides only 26% of the face, not counting any groups of the face's own. On SiOCH each of its molecules keeps a reactive group on its Si, whose further reactions are left out. On SiOCH no rate is given for the layer's loss by heat.", "without the inhibitor": "By r²SCAN+rVV10, on Ru(0001) the precursor binds by 3.2 eV and stays, and is assumed to be taken up at every collision, which is an upper limit, as any barrier on its way in is left out. On Ru(0001) its bound state already has a bond far longer than in the gas, and so is partly reacted. On SiOCH the precursor is taken up by reacting (O–H* + Ru(EtCp)₂ → O–Ru(EtCp)* + EtCpH), at under 10^-10 s⁻¹. On SiOCH part of that reaction's way has no calculated top, so the rate may be too high. Its calculated uptake is at least tenfold faster on Ru(0001) by all 3 methods."}}}